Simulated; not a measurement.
{"formula": "ZrSe3", "space_group": "P2_1/m", "property": "the electronic and static permittivities, Born charges and optical vibrations at Γ", "method": {"name": "the dielectric response, starting from the crystal as relaxed in r²SCANh", "program": "our DFT code", "run_in": "r²SCANh", "by_quantity": ["birefringence: r²SCANh, of the electrons alone, at long wavelengths; in size", "refractive index: r²SCANh, of the electrons alone, at long wavelengths"], "in_general": "Perturbation theory gives the electronic permittivity and, except in most magnets, the Born charges. Where it can't take the ground state's functional, another stands in. Harmonic vibrations give the ions' part. Against measurements, r²SCAN's electronic permittivity was typically 5% off (HSE06's 2%), at worst 31% high or 66% low, and the top frequency 3%. Across 120 crystals, r²SCAN's static permittivity was typically 4% off below 20, and 21% above. Our DFT code gives the electrons' response and force constants. A repeat uses VASP. Our own scripts take slopes where runs give only forces or Berry phases, impose symmetry and sum rules, find the modes, and apply Gonze and Lee's formulas.", "caveats": ["Our DFT code calculated the response to a field and the vibrations at Γ by perturbation theory in r²SCANh, for the relaxed crystal. The force constants come from a coarser k-mesh than usual, and are corrected by the change that r²SCAN shows between the two. The field's k-mesh was a little too coarse. So the response is corrected by two thirds of the change that r²SCAN shows from that mesh to a converged one, since HSE06's electronic permittivity changed by about that share in our tests.", "Those differ slightly, which adds to the error of any difference between the runs, and can by itself fail a check."]}, "values": {"electronic_permittivity": 7.87, "static_permittivity": 11.0, "refractive_index": 2.805, "birefringence": 0.687, "lowest_optical_vibration_at_Γ_in_cm⁻¹": 47, "highest_vibration_at_Γ_without_the_longitudinal_shift_in_cm⁻¹": 316, "highest_vibration_at_Γ_with_the_longitudinal_shift_in_cm⁻¹": 318}, "structure": {"cell": {"a": 5.495, "b": 3.773, "c": 9.738, "beta": 97.66}, "sites": [["Zr", "2e", 0.2143, 0.25, 0.3481], ["Se", "2e", 0.0389, 0.25, 0.8198], ["Se", "2e", 0.6153, 0.25, 0.8219], ["Se", "2e", 0.7374, 0.25, 0.4473]], "relaxed_in": "r²SCANh", "starting_structure": "a measured one from the Crystallography Open Database"}, "notes_on_the_results": {"notes": ["Our DFT code calculated the response to a field and the vibrations at Γ by perturbation theory in r²SCANh, for the relaxed crystal. The force constants come from a coarser k-mesh than usual, and are corrected by the change that r²SCAN shows between the two. The field's k-mesh was a little too coarse. So the response is corrected by two thirds of the change that r²SCAN shows from that mesh to a converged one, since HSE06's electronic permittivity changed by about that share in our tests. Uncorrected, its mean is 7.81.", "Electronic permittivity ε∞, with the ions held: 9.09 along b, and from 5.43 to 9.10 in the plane of a and c, with a mean of 7.87. Well below the gap and above the vibrations, the mean gives a refractive index of 2.805, and the birefringence is 0.687. Light that passes straight through the layers has indices of 3.015 and 3.016, which differ by 0.001.", "Born charges in e, as means over directions: Zr +3.41 (principal values +1.82, +2.74 and +5.67), Se1 −0.77 (principal values −1.59, −0.73 and −0.01), Se2 −0.74 (principal values −1.62, −0.66 and +0.07), Se3 −1.90 (principal values −2.46, −2.20 and −1.03).", "Static permittivity, with the ions free and the cell held: 15.9 along b, and from 5.83 to 11.3 in the plane of a and c, with a mean of 11.0. For a field straight across the layers it is 5.83. Of the 3.16 that the ions add to the mean, 2.26 comes from the vibration at 189 cm⁻¹ (kinetic energy 72% Zr and 28% Se), 0.38 from that at 217 cm⁻¹ (64% Zr and 36% Se) and 0.35 from that at 131 cm⁻¹ (99% Se). The polar vibrations' mean frequency, weighted by what each adds and taken over inverse squares, is 183 cm⁻¹. That leaves out those under 131 cm⁻¹, which together add only 0.03.", "Optical vibrations at Γ, without the longitudinal shift, run from 47 to 316 cm⁻¹, and number 21. The lowest one's kinetic energy is 95% Se, and the highest one's 91% Se. With the field that a long polar wave brings, the highest frequency in any direction is 318 cm⁻¹."]}, "run_times": {"this_calculation": ["Our DFT code, r²SCANh DFPT Γ-point phonons with their ground state (8 atoms, 18 k-points): 7.8 min on 16 vCPUs (AMD EPYC).", "Our DFT code, r²SCAN DFPT Γ-point phonons with their ground state (8 atoms, 18 k-points): 86 s on 4 vCPUs (Intel Xeon).", "Our DFT code, r²SCAN DFPT Γ-point phonons with their ground state (8 atoms, 120 k-points): 1.7 min on 16 vCPUs (Intel Xeon).", "Our DFT code, r²SCANh single point (8 atoms, 40 k-points): 13 s on 16 vCPUs (AMD EPYC).", "Our DFT code, r²SCANh DFPT permittivity and Born charges with their ground state (8 atoms, 40 k-points): 5.4 min on 16 vCPUs (AMD EPYC).", "Our DFT code, r²SCANh DFPT permittivity and Born charges with their ground state (8 atoms, 189 k-points): 24 min on 32 vCPUs (AMD EPYC).", "Our DFT code, r²SCAN DFPT permittivity and Born charges with their ground state, 2 runs (8 atoms): 40 s (40 k-points) and 3.5 min (189 k-points) on 16 vCPUs.", "Our DFT code, r²SCAN DFPT permittivity and Born charges with their ground state (8 atoms, 120 k-points, 540-point k-mesh for the density and further k-points of its own for the field's response): 2.1 min on 16 vCPUs (Intel Xeon).", "Together these used 19 vCPU-hours."]}}